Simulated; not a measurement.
{"formula": "NaZnFe2(PO4)3", "space_group": "P2_12_12_1", "property": "effective masses", "method": {"name": "r²SCAN+U without spin–orbit coupling or phonons, as the bare bands' conductivity masses, averaged over each edge's carriers at 300 K", "program": "The DFT code and BoltzTraP2 26.3.1"}, "notes": ["A carrier's mass is the harmonic mean over directions.", "The distance to the next band is the least at one k-point, among the states within 0.1 eV of the edge.", "A density-of-states mass is that of one band with both spins which would hold as many carriers.", "The moments are held in their order, which a real crystal may have lost at 300 K. Another order, even of nearly the same energy, can halve or double a heavy mass.", "Values are capped at 50 mₑ. A heavier mass is only rough, and the interpolation's noise can make it far too light.", "These masses can depend strongly on the U, and with the same U two codes differed by a quarter in one of our tests. Real carriers in such a crystal may hop as small polarons, which are left out.", "Coordinates of k are in the reciprocal axes of the conventional cell.", "The remaining notes are on the crystal's structure and ground state.", "In our tests on oxides, the gap in r²SCAN with a U missed measured ones by 0.5 eV on average, and was about as often too wide as too narrow.", "r²SCAN+U can choose the wrong magnetic order, or give one to a crystal that really has none."], "caution": "Some of these results are doubtful; see the notes after them.", "structure": {"cell": {"a": 5.113, "b": 12.178, "c": 15.008}, "sites": [["Na", "4a", 0.0451, 0.0221, 0.2107], ["Zn", "4a", 0.0722, 0.2923, 0.7422], ["Fe", "4a", 0.0079, 0.2872, 0.1385], ["Fe", "4a", 0.2414, 0.919, 0.008], ["P", "4a", 0.0134, 0.5429, 0.6594], ["P", "4a", 0.021, 0.364, 0.9231], ["P", "4a", 0.0971, 0.2614, 0.3661], ["O", "4a", 0.0106, 0.3107, 0.014], ["O", "4a", 0.0228, 0.0084, 0.939], ["O", "4a", 0.0365, 0.8693, 0.1045], ["O", "4a", 0.0372, 0.7208, 0.2209], ["O", "4a", 0.0442, 0.9471, 0.7789], ["O", "4a", 0.0415, 0.9867, 0.5718], ["O", "4a", 0.0508, 0.175, 0.4398], ["O", "4a", 0.1143, 0.7181, 0.8508], ["O", "4a", 0.1772, 0.1385, 0.8194], ["O", "4a", 0.1773, 0.8087, 0.6418], ["O", "4a", 0.203, 0.4182, 0.1748], ["O", "4a", 0.2124, 0.6484, 0.3765]], "relaxed_in": "r²SCAN+U (U = 2.5 eV on Fe)", "starting_structure": "a measured one from the Crystallography Open Database"}, "values": {"electron_mass_mₑ": "over 50", "electron_masses_by_direction_mₑ": {"along a": 25, "along c": "over 50", "along b": "over 50"}, "electron_density_of_states_mass_mₑ": 14, "effective_density_of_conduction_states_at_300_K_per_cm3": 1.4e+21, "conduction_bottom_at": "Γ", "distance_to_the_next_conduction_band_of_its_spin_eV": 0.0, "distance_to_the_conduction_bottom_of_the_other_spin_eV": 0.15, "hole_mass_mₑ": 19, "hole_masses_by_direction_mₑ": {"along a": 13, "along b": 18, "along c": 35}, "hole_density_of_states_mass_mₑ": 13, "effective_density_of_valence_states_at_300_K_per_cm3": 1.2e+21, "valence_top_at": "near k = (0.25, 0.44, 0)", "distance_to_the_next_valence_band_of_its_spin_eV": 0.0, "distance_to_the_valence_top_of_the_other_spin_eV": 0.01}, "ground_state": {"method": "r²SCAN+U", "program": "dft", "energy_above_hull_meV_per_atom": 6, "magnetic_order": "ferrimagnetic"}, "notes_on_the_results": {"notes": ["Electrons, whose edge lies at Γ: 24.9 mₑ along a, 4400 along c and 6300 along b, with a harmonic mean of 74. Their density-of-states mass, that of one band with both spins which would hold as many carriers as all their valleys do, is 14.3 mₑ. Two bands of one spin meet at the edge, to within 5 meV. The other spin's edge lies about 0.15 eV higher.", "Two bands of one spin meet at the valence top, to within 5 meV.", "A check of the slopes at some points suggests that the interpolation makes the holes about 11% too heavy."], "on_the_method": {"known_error": "We have no test on magnets or on bands as narrow as its electrons' and holes', whose masses depend strongly on the functional and the U, and whose real carriers often hop as small polarons."}}, "run_times": {"this_property": ["r²SCAN+U single point with band energies, 8 runs (76 atoms, 48 k-points, spin-polarised): from 2.3 min (bands at 1 k-point) to 18 min (bands at 160 k-points) on 16 vCPUs (Intel Xeon), summing to 86 min.", "BoltzTraP2, band interpolation and Boltzmann transport (76 atoms, 55 bands, 80 irreducible k-points): 9 s on 4 vCPUs (AMD EPYC).", "Together these used 23 vCPU-hours."]}}